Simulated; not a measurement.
{"formula": "NbV2Mn3", "space_group": "P4/mmm", "property": "Bader charges", "method": {"name": "r²SCAN, with Bader's analysis of the density", "program": "our DFT code", "known_error": "In our tests on over 100 crystals, our DFT code's and VASP's mean charges of an element differed by 0.01 e in the median, and by about 0.3 e at most, in perchlorates, where our DFT code's match a calculation with all the electrons."}, "notes": ["Sites are numbered by element in the order of the structure's list, and are given only where an element's atoms differ by 0.05 e or more.", "A Bader charge is not an oxidation state: in a salt it's usually smaller, and in an alloy it also counts how the atoms share the space.", "Our own script averages the atoms' charges, and gives any maximum of the density on a bond between two like atoms of a non-metal or metalloid to those atoms.", "Electrons between the atoms, as in an electride, count as an atom's unless the density has a maximum there.", "The remaining notes are on the crystal's structure and ground state.", "r²SCAN can give a metal moments that are too large, or that the real one lacks, and can choose the wrong order.", "r²SCAN's large moments on V made several metals' volumes over 5% too large in our tests."], "values": {"mean_charges_e": {"Nb": 0.35, "V": 0.56, "Mn": -0.49}, "charges_of_unlike_sites_e": {"Mn1": -0.55, "Mn2": -0.45}, "mean_basin_volumes_Å3": {"Nb": 17.2, "V": 11.6, "Mn": 14.8}}, "structure": {"cell": {"a": 2.952, "c": 9.713}, "sites": [["Nb", "1a", 0, 0, 0], ["V", "2g", 0, 0, 0.3439], ["Mn", "1d", 0.5, 0.5, 0.5], ["Mn", "2h", 0.5, 0.5, 0.1953]], "relaxed_in": "r²SCAN", "starting_structure": "a calculated one from the Alexandria database"}, "ground_state": {"method": "r²SCAN", "program": "our DFT code", "energy_above_hull_meV_per_atom": 14, "magnetic_order": "antiferromagnetic"}, "run_times": {"this_property": ["Our DFT code, r²SCAN single point with Bader charges (12 atoms, 576 k-points, spin-polarised): 25 s on 16 vCPUs (AMD EPYC)."]}}